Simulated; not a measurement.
{"formula": "Cs3ZnH5", "space_group": "I4/mcm", "property": "point defect", "of": {"defect": "Ba on Cs's site", "site": ["Cs", "8h", 0.1781, 0.6781, 0]}, "method": {"name": "r²SCAN supercell at one k-point, searched from several starting structures in PBEsol, corrected for its size, and set against HSE06's band edges", "program": "VASP 6.6.1, with our DFT code for the band edges and the permittivity, and pydefect 0.10.1 for the correction"}, "notes": ["The remaining notes are on the crystal's structure and ground state.", "The gap in r²SCAN is typically 20 to 30% too narrow, by our tests."], "caution": "Some of these results are doubtful; see the notes after them.", "values": {"host_band_gap_eV": 3.71, "stable_charges": [1, 0], "further_charges_may_be_stable": true, "transition_levels": [{"charges": "+1/0", "above_valence_band_eV": 2.91, "below_conduction_band_eV": 0.8, "kind": "electron localised at the defect"}], "formation_energy_with_fermi_level_at_valence_band_top_eV": {"+1": -1.82, "0": 1.09, "-1": 5.24}, "formation_energy_with_fermi_level_in_mid_gap_eV": 0.03, "growth_for_these_energies": {"chemical_potentials_from_elements_at_0_K_eV": {"Ba": -0.86, "Cs": 0.0}, "in_equilibrium_with": ["elemental Cs", "solid Cs₂ZnH₄ from the Materials Project", "solid BaH₂ from the Materials Project"]}, "unpaired_electrons": {"+1": 0, "0": 1}, "capture_of_a_carrier": {"charge_before": 0, "captures": "hole", "zero_phonon_line_eV": 2.91, "relaxation_energy_eV": 0.54, "mean_phonon_energy_meV": 83, "huang_rhys_factor": null, "classical_barrier_to_nonradiative_capture_eV": 2.59, "emission_peak_if_radiative_eV": 2.37, "emission_width_at_300_K_eV": 0.52}}, "structure": {"cell": {"a": 8.246, "c": 12.206}, "sites": [["Cs", "4a", 0, 0, 0.25], ["Cs", "8h", 0.1781, 0.6781, 0], ["Zn", "4b", 0, 0.5, 0.25], ["H", "4c", 0, 0, 0], ["H", "16l", 0.1149, 0.6149, 0.3297]], "relaxed_in": "r²SCAN", "starting_structure": "a calculated one from the Materials Project"}, "ground_state": {"method": "r²SCAN", "program": "our DFT code", "energy_above_hull_meV_per_atom": 0, "magnetic_order": "none"}, "notes_on_the_results": {"notes": ["Charges from +1 to −1 were calculated, in a supercell of 72 atoms whose images lie 11.7 Å apart. There, at one mean-value k-point, away from Γ, VASP relaxed 13 defect structures with PBEsol, and then, with r²SCAN, the best at each charge that the defect held. A relaxation stops, often at its first step in the second functional, once it is predicted to gain under 4 meV more in the first or 8 meV in the second, and that gain is counted. One that runs out of steps may have up to 50 meV left. The size correction (after Kumagai and Oba) uses a static permittivity of 8.0 to 8.6 by axis. Of two sites it is on the one that is lowest at a charge of +1, by 0.24 eV in PBEsol. Its other charges were started only there, and on another site its levels may differ.", "Aligned by the mean electrostatic potential, HSE06's valence-band top lies 0.46 eV below r²SCAN's, and its conduction-band bottom 0.15 eV above r²SCAN's, whose gap is 3.10 eV with the supercell's settings. Unless it is said below, a deep level stays put while those edges move, so its depth changes by that edge's shift.", "At the level (+1/0) the electron is localised on a single Ba (one with 8 H neighbours). Its energy is taken from the orbital that it fills, in the distorted cell with that orbital empty, since r²SCAN would spread it out, and moves with the conduction-band bottom from r²SCAN to HSE06. It isn't known whether the defect can turn negative, since no starting structure put a second electron into the first one's distortion.", "At a charge of +1, it has 8 H at 2.68 to 3.00 Å and 2 Zn at 3.44 Å, where Cs had 8 H at 3.03 to 3.23 Å and 2 Zn at 3.69 Å. At a charge of 0 the defect has the localised electron. 65% of its orbital is on one Ba. The Ba's 8 bonds to H, of 2.68 to 3.00 Å, lengthen by between 0.05 and 0.09 Å. Farther out, two H at 4.01 Å move most, by 0.24 Å outwards.", "At a charge of −1 it or the atoms near it can rearrange, but the best such structure that was found misses being stable by 0.44 eV where it comes nearest: it has 7 H at 2.48 to 3.04 Å and 2 Zn at 3.31 to 3.57 Å, where Cs had 8 H at 3.03 to 3.23 Å and 2 Zn at 3.69 Å (of which 1 H is now 3.51 Å away), and lies 0.4 Å off the site, and 2 H atoms have moved 1.2 to 1.3 Å off their sites.", "By these energies the crystal can't form from H₂ at 1000 K and 1 bar (−0.71 eV for H), so the growth that needs the least of that gas is taken, whether or not it is the best.", "At a charge of 0 the defect can capture a hole from the valence-band top, which frees 2.91 eV. The atoms then move, by 3.4 amu^½ Å in mass-weighted distance, and give 0.54 eV to phonons, so the emission peaks at 2.37 eV. Of that relaxation, 0.34 eV is the correction for the cell's size, mostly for the ions' polarisation beyond it. The motion and its forces are only those within the cell. By the forces that set off that motion, the phonons' mean energy is 83 meV, and so the Huang–Rhys factor is 6.5. That makes the band 0.50 eV wide at half its height in the cold, and 0.52 eV at 300 K. The two states' parabolas cross 2.6 eV up, which is the classical barrier to capture without light. Any error in HSE06's gap passes into these energies. Stiff modes rule the phonons' mean energy, and far softer ones the atoms' motion, so that Huang–Rhys factor can't be trusted. In our tests in GaN, this method's emission peaks were 0.15 to 0.9 eV too low.", "At a charge of −1 the extra electrons spread widely from each of the search's usual starting structures that settled in PBEsol, whose conduction band lies too low. So four distorted starting structures were relaxed again at a k-point where that band lies 0.49 eV higher. The lowest structure that kept those electrons localised was relaxed in r²SCAN at the usual k-point, and kept them there too.", "With the Fermi level less than 1.82 eV above the valence-band top its energy is below zero, so it would form until it had pushed the Fermi level back.", "Only the nearest neighbours are listed, so longer bonds may be left out. HSE06 often makes so wide a gap too narrow, by a few tenths of an eV or, in the widest, by over 2 eV, so levels may lie further from one edge or both than is given, and one just inside the true gap may be missed. The edges' error also passes into the formation energies of charged states, and of those with a shallow or localised carrier."], "on_the_method": {"known_error": "Twenty donors' levels were 0.15 eV from measured ones on average, but the seven deeper than 0.1 eV were 0.4 off and the worst 1.4; formation energies were 0.5 eV off for Schottky and Frenkel pairs, nearly all in halides, and a like calculation of neutral oxygen vacancies was 0.8 eV off."}}, "run_times": {"this_property": ["Our DFT code, r²SCAN single point (18 atoms, 3×3×3 k-mesh): 7 s on 4 vCPUs (AMD EPYC).", "Our DFT code, HSE06 single point (18 atoms, 16 k-points): 36 s on 16 vCPUs (AMD EPYC).", "Our DFT code, r²SCAN single point with band energies (18 atoms, 75 k-points, bands at 4 k-points): 10 s on 4 vCPUs (AMD EPYC).", "Our DFT code, r²SCAN DFPT Γ-point phonons, permittivity and Born charges with their ground state (18 atoms, 3×3×3 k-mesh, further k-points of its own for the field's response): 28 s on 16 vCPUs (AMD EPYC).", "pydefect, finite-size charge corrections, 18 runs: 2 to 4 s each on 4 vCPUs, summing to 41 s.", "Its runs, timed or not, include those on the perfect crystal, and any on an element, but not those behind its hull of competing phases."]}}